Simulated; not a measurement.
{"formula": "RbMgF3", "space_group": "Pm-3m", "property": "Seebeck coefficient against doping and temperature", "of": {"carriers": "holes"}, "method": {"name": "Boltzmann equation at a constant relaxation time, on r²SCAN's bands with spin–orbit coupling", "program": "The DFT code and BoltzTraP2 26.3.1", "known_error": "In our only tests with gaps over 1 eV in r²SCAN, on three oxides and TiCoSb, whose gaps reach 2.2 eV, it fell short of all 14 measured coefficients, typically by a third."}, "notes": ["BoltzTraP2 interpolated the bands from 55 k-points that symmetry leaves distinct, and misses further points near the edges by about 1 meV.", "Each mass is that of one parabolic band with as many holes and the same conductivity or Seebeck coefficient.", "While one sign of carrier conducts, the coefficient depends on how the relaxation time changes with energy, and not on its length. The second set of values has scattering in proportion to the density of states, which in doped crystals missed measurements by more, nearly always falling short, and sometimes had the wrong sign.", "Doping only moves the Fermi level in the static crystal's bands, which is crude at 10²¹ per cm³. Phonon drag and polarons are left out, and whether the crystal can be so doped or so heated isn't calculated.", "The remaining notes are on the crystal's structure and ground state.", "The gap of a halide in r²SCAN is typically 25 to 35% too narrow, by our tests."], "caution": "Some of these results are doubtful; see the notes after them.", "values": {"net_doping_per_cm3": [1e+18, 1e+19, 1e+20, 1e+21], "seebeck_coefficient_microvolt_per_K": {"300 K": [809, 611, 413, 218], "600 K": [885, 687, 488, 292], "900 K": [927, 728, 530, 333]}, "seebeck_coefficient_with_scattering_by_density_of_states_microvolt_per_K": {"300 K": [764, 566, 369, 186], "600 K": [845, 647, 449, 253], "900 K": [890, 691, 493, 296]}, "conductivity_over_relaxation_time_1e18_per_ohm_m_s": {"300 K": [0.0067, 0.067, 0.67, 6.6], "600 K": [0.0058, 0.058, 0.58, 5.7], "900 K": [0.005, 0.05, 0.5, 5.0]}, "fermi_level_below_the_valence_band_top_eV": {"300 K": [-0.18, -0.12, -0.06, 0.01], "600 K": [-0.41, -0.29, -0.17, -0.05], "900 K": [-0.67, -0.49, -0.31, -0.13]}, "conductivity_mass_in_electron_masses": {"300 K": [4.2, 4.2, 4.2, 4.3], "600 K": [4.8, 4.8, 4.9, 4.9], "900 K": [5.6, 5.6, 5.6, 5.7]}, "seebeck_mass_in_electron_masses": {"300 K": [12, 12, 12, 11], "600 K": [10, 10, 10, 10], "900 K": [9.5, 9.6, 9.6, 9.5]}, "highest_power_factor_over_relaxation_time_1e10_W_per_m_K2_s": {"300 K": 31, "600 K": 49, "900 K": 55}, "doping_at_that_power_factor_per_cm3": {"300 K": 1e+21, "600 K": 1e+21, "900 K": 1e+21}, "seebeck_coefficient_at_that_power_factor_microvolt_per_K": {"300 K": 218, "600 K": 292, "900 K": 333}, "gap_of_these_bands_eV": 8.31}, "structure": {"cell": {"a": 4.06}, "sites": [["Rb", "1a", 0, 0, 0], ["Mg", "1b", 0.5, 0.5, 0.5], ["F", "3c", 0, 0.5, 0.5]], "relaxed_in": "r²SCAN", "starting_structure": "a calculated one from the Materials Project"}, "ground_state": {"method": "r²SCAN", "program": "dft", "energy_above_hull_meV_per_atom": 0, "magnetic_order": "none"}, "notes_on_the_results": {"notes": ["The bands have a gap of 8.31 eV, against a gap of 8.32 eV without spin–orbit coupling.", "Within 0.3 eV of their top, the valence bands have maxima at R (one valley, shared by 2 bands), at R (one valley, 0.03 eV lower), at Γ (one valley, shared by 2 bands, 0.14 eV lower) and at Γ (one valley, 0.24 eV lower). Valleys with a barrier of under 15 meV between them count as one.", "The highest power factor is sought among the dopings of 10¹⁷ to 10²¹ per cm³ that give the coefficient the carriers' own sign, and leave the Fermi level within 0.5 eV of the gap. At 300, 600 and 900 K it is still rising at one of those limits."]}, "run_times": {"this_property": ["r²SCAN+SOC single point with band energies, 3 runs (5 atoms, 128 k-points): from 8 s (bands at 3 k-points) to 12 s (bands at 57 k-points) on 4 vCPUs (Intel Xeon), summing to 30 s.", "BoltzTraP2, band interpolation and Boltzmann transport (5 atoms, 9 bands, 55 irreducible k-points): 8 s on 4 vCPUs (AMD EPYC).", "BoltzTraP2, band interpolation and search for valleys (5 atoms, 9 bands, 55 irreducible k-points): 4 s on 4 vCPUs (AMD EPYC).", "Together these used 2.8 vCPU-minutes."]}}